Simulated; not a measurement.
{"material": "amorphous La₅₅Si₃₆Ba₉ oxide", "family": "amorphous high-κ oxides", "design": {"base": "La", "second": "Si", "second_percent": 36, "third": "Ba", "third_percent": 9, "fourth": null, "fourth_percent": 0, "nitrogen": 0}, "nominal_atomic_percent": {"Ba": 3.42, "La": 20.87, "O": 62.05, "Si": 13.66}, "method": "One cell of this glass, which learned potentials quenched from the melt and DFT then relaxed. One cell's values scatter about the glass's. Springs kept the hot anions from pairing. So fast a quench leaves more disorder than a real glass has, and the composition may really crystallise or unmix. VASP then calculated the cells in r²SCAN+rVV10 at one k-point, without spin. A cell counts as relaxed if no force is over 0.15 eV/Å. A learned potential proposes how the ions follow a strain or a field, and directions in which it slides are pinned. That can leave one cell's modulus a fifth too high. The moduli are Voigt's averages, an upper bound. Neighbours are counted within 1.32 times the cation's usual distance to its three nearest anions, and their means are over the cations. The mean bond length averages each kind of bond's median. The formation energy is from the elements' crystals and molecules, whose runs had their own cutoff and k-meshes, with no correction. The electrons' responses are plain r²SCAN's. The spectrum is of independent electrons on a finer mesh, with the empty bands raised by HSE06's shift. Tauc's line is fitted where α is 30,000 to 200,000 per cm, and no gap is given where it ends well below the cells' lowest transitions. The index is at 633 nm, from ε∞ in a finite field, with that spectrum's dispersion.", "check_against_measurements": {"summary": "Against measurements on dense films and bulk glasses of oxides and oxynitrides, this method's mean error, and its root-mean-square error in a change, were: density 1% low and 5% (45 cases); Young's modulus 18% low and 21% (29 cases); index 1% high and 3% (34 cases); dielectric constant κ 3% low and 37% (76 cases); Tauc gap 13% low and 23% (31 cases, and 1 with no value). Over amorphous materials of all sorts, they were 1% high and 2% for 50 bond lengths, and 1% high and 13% for 53 coordination numbers. No formation energy or thermal conductivity was compared.", "properties": {"density": {"bar": "met", "least_change_taken_as_resolved": "12%"}, "Young's modulus": {"bar": "missed, with an error in a change of 21% (23% among films), against a bar of 11% and 64% for predicting no change", "least_change_taken_as_resolved": "26%"}, "refractive index": {"bar": "missed, with an error in a change of 4.1% among films, against a bar of 3.5% and 19% for predicting no change", "least_change_taken_as_resolved": "7%"}, "dielectric constant κ": {"bar": "missed, with an error in a change of 37% (45% among films), against a bar of 15% and 90% for predicting no change", "least_change_taken_as_resolved": "57%"}, "Tauc gap": {"bar": "missed, with an error in a change of 23%, against a bar of 9% and 39% for predicting no change", "least_change_taken_as_resolved": "26%"}, "mean bond length": {"bar": "missed, with an error in a change of 2.7% among films, against a bar of 2% and 22% for predicting no change", "least_change_taken_as_resolved": "4%"}, "mean coordination number": {"bar": "missed, with an error in a change of 13% (15% among films), against a bar of 10% and 69% for predicting no change", "least_change_taken_as_resolved": "17%"}}}, "known_limit": "In the comparison with measurements, five of nine films with much La or Zr had a calculated κ of 1.6 to 1.8 times the measured one, though two of LaLuO₃ had a third too little. So a rise in κ that comes from adding either may not be real.", "atoms_in_the_cell": {"Ba": 4, "La": 20, "O": 62, "Si": 14}, "density_g_per_cm3": 5.073, "youngs_modulus_gpa": 74.48, "mean_coordination": 5.947, "mean_bond_length_angstrom": 2.315, "formation_energy_ev_per_atom": -3.477, "bulk_modulus_gpa": 70.26, "shear_modulus_gpa": 28.141, "failures": [], "structure_from_the_learned_potential": {"cubic_cell_side_angstrom": 11.562, "positions_angstrom": {"Ba": [[1.704, 7.832, 7.603], [7.822, 4.627, 10.541], [0.293, 4.843, 9.908], [8.719, 9.064, 6.068]], "La": [[10.617, 4.244, 2.146], [7.405, 3.166, 4.446], [2.873, 4.512, 5.383], [4.828, 9.641, 6.61], [8.646, 0.901, 9.214], [6.02, 5.856, 7.192], [2.331, 5.823, 1.907], [4.132, 10.948, 10.073], [0.057, 0.518, 11.353], [3.638, 10.869, 1.884], [9.979, 8.803, 10.119], [10.985, 9.472, 2.455], [5.563, 7.157, 3.725], [1.551, 1.852, 8.104], [2.852, 2.629, 0.099], [5.148, 1.78, 7.276], [4.767, 7.426, 10.975], [2.425, 0.398, 5.183], [7.233, 10.107, 0.994], [10.005, 0.784, 4.874]], "O": [[4.948, 7.398, 6.084], [7.319, 7.836, 2.24], [3.006, 5.039, 10.46], [0.493, 0.048, 6.506], [6.824, 10.664, 10.307], [6.218, 3.468, 0.777], [8.941, 5.772, 1.104], [0.528, 1.473, 4.128], [0.91, 8.179, 4.318], [10.272, 6.983, 5.207], [5.87, 11.057, 2.753], [5.862, 3.782, 6.237], [3.591, 8.633, 3.324], [10.034, 10.16, 4.245], [1.684, 10.326, 3.305], [2.689, 9.007, 9.862], [7.443, 0.694, 4.606], [2.491, 0.152, 11.507], [0.484, 9.565, 11.555], [4.933, 1.136, 0.259], [11.451, 3.357, 7.311], [5.442, 8.868, 8.915], [3.114, 2.341, 6.28], [9.566, 11.375, 7.183], [9.519, 10.915, 10.598], [1.507, 3.771, 3.439], [1.099, 2.433, 10.211], [6.585, 10.977, 7.815], [0.12, 6.163, 3.109], [6.467, 9.684, 4.888], [5.13, 6.008, 1.217], [9.306, 3.307, 8.843], [7.687, 6.483, 5.502], [3.9, 2.953, 9.11], [11.43, 0.306, 8.958], [2.646, 9.521, 5.664], [9.012, 2.586, 6.29], [0.557, 7.481, 10.028], [11.153, 9.379, 7.899], [5.444, 5.254, 9.467], [6.82, 2.124, 10.182], [9.688, 2.275, 0.226], [0.696, 4.761, 0.713], [3.568, 0.074, 7.892], [3.847, 3.866, 1.795], [3.479, 5.278, 7.774], [0.768, 2.088, 1.536], [1.073, 6.006, 5.763], [9.097, 2.31, 2.827], [2.423, 7.752, 0.508], [9.275, 4.688, 4.287], [9.403, 5.127, 6.939], [7.47, 1.117, 1.017], [4.93, 0.176, 5.215], [4.976, 9.522, 0.416], [3.636, 5.903, 3.865], [2.865, 1.405, 2.987], [9.791, 0.0, 1.728], [6.133, 4.614, 3.16], [8.091, 8.871, 8.625], [9.397, 8.451, 0.933], [7.401, 7.396, 11.202]], "Si": [[9.146, 5.784, 5.438], [9.057, 1.434, 1.459], [5.322, 4.486, 1.777], [6.313, 1.932, 0.141], [9.839, 3.541, 7.319], [6.235, 11.214, 4.329], [6.812, 9.789, 8.945], [2.285, 9.055, 4.151], [8.252, 7.236, 1.045], [3.927, 4.602, 9.204], [1.539, 8.469, 10.916], [1.439, 2.211, 2.996], [11.082, 10.973, 7.642], [0.23, 6.702, 4.606]]}}, "structure_relaxed_by_dft": {"cubic_cell_side_angstrom": 11.554, "positions_angstrom": {"Ba": [[1.698, 7.813, 7.605], [7.809, 4.63, 10.529], [0.266, 4.849, 9.912], [8.713, 9.054, 6.066]], "La": [[10.6, 4.228, 2.142], [7.399, 3.174, 4.464], [2.869, 4.514, 5.392], [4.822, 9.633, 6.597], [8.652, 0.903, 9.203], [6.019, 5.858, 7.2], [2.326, 5.799, 1.908], [4.128, 10.929, 10.055], [0.06, 0.521, 11.354], [3.666, 10.886, 1.889], [9.973, 8.791, 10.111], [10.988, 9.465, 2.456], [5.573, 7.153, 3.719], [1.527, 1.856, 8.105], [2.844, 2.64, 0.086], [5.129, 1.766, 7.295], [4.756, 7.432, 10.977], [2.412, 0.391, 5.183], [7.266, 10.103, 0.981], [9.995, 0.788, 4.882]], "O": [[4.947, 7.391, 6.095], [7.335, 7.829, 2.239], [3.004, 5.062, 10.482], [0.492, 0.051, 6.509], [6.812, 10.664, 10.3], [6.205, 3.468, 0.739], [8.93, 5.74, 1.094], [0.523, 1.484, 4.132], [0.934, 8.16, 4.271], [10.257, 6.995, 5.182], [5.905, 11.057, 2.738], [5.849, 3.761, 6.253], [3.638, 8.645, 3.34], [10.036, 10.161, 4.249], [1.708, 10.326, 3.291], [2.691, 8.984, 9.871], [7.424, 0.715, 4.636], [2.491, 0.151, 11.501], [0.48, 9.571, 0.012], [4.917, 1.136, 0.228], [11.462, 3.376, 7.325], [5.428, 8.866, 8.903], [3.102, 2.341, 6.282], [9.551, 11.358, 7.181], [9.5, 10.893, 10.592], [1.512, 3.783, 3.437], [1.077, 2.434, 10.208], [6.571, 10.984, 7.806], [0.104, 6.154, 3.088], [6.47, 9.677, 4.887], [5.146, 6.01, 1.216], [9.312, 3.322, 8.85], [7.673, 6.466, 5.495], [3.889, 2.96, 9.128], [11.414, 0.294, 8.964], [2.634, 9.509, 5.666], [9.023, 2.591, 6.301], [0.537, 7.481, 10.041], [11.15, 9.358, 7.895], [5.432, 5.273, 9.466], [6.802, 2.127, 10.123], [9.687, 2.272, 0.228], [0.696, 4.743, 0.71], [3.552, 0.065, 7.876], [3.847, 3.86, 1.78], [3.444, 5.276, 7.784], [0.78, 2.073, 1.537], [1.063, 6.003, 5.75], [9.071, 2.297, 2.83], [2.408, 7.748, 0.54], [9.279, 4.671, 4.29], [9.417, 5.145, 6.938], [7.455, 1.121, 0.982], [4.904, 0.162, 5.183], [4.983, 9.522, 0.422], [3.648, 5.886, 3.86], [2.877, 1.407, 3.003], [9.748, 11.536, 1.72], [6.137, 4.588, 3.153], [8.089, 8.87, 8.617], [9.43, 8.419, 0.942], [7.425, 7.409, 11.183]], "Si": [[9.145, 5.785, 5.429], [9.037, 1.428, 1.453], [5.325, 4.481, 1.764], [6.302, 1.931, 0.096], [9.846, 3.557, 7.323], [6.237, 11.208, 4.325], [6.806, 9.787, 8.936], [2.304, 9.05, 4.138], [8.266, 7.221, 1.042], [3.914, 4.616, 9.216], [1.531, 8.463, 10.93], [1.447, 2.215, 3.002], [11.072, 10.953, 7.639], [0.225, 6.7, 4.584]]}}, "run_times": ["melt and quench on the learned potential PET-MAD-S 1.6 (with VASP's single points, to correct its pressure), 6 runs (97 to 103 atoms): 4,680 to 7,318 s each on 4 vCPUs (AMD EPYC).", "r²SCAN+rVV10 relaxation in VASP, 6 runs (97 to 103 atoms): 533 to 2,693 s each on 16 vCPUs (AMD EPYC, Intel Xeon).", "r²SCAN response to a field in VASP, 4 runs (97 to 103 atoms): 1,653 to 3,620 s each on 16 vCPUs (AMD EPYC, Intel Xeon).", "r²SCAN+rVV10 force constants in VASP, 4 runs (97 to 103 atoms): 641 to 1,966 s each on 16 vCPUs (AMD EPYC, Intel Xeon).", "r²SCAN+rVV10 elastic constants in VASP, 6 runs (97 to 103 atoms): 1,445 to 2,737 s each on 16 vCPUs (AMD EPYC, Intel Xeon).", "HSE06 levels in VASP, 4 runs (97 to 103 atoms): 301 to 484 s each on 16 vCPUs (AMD EPYC, Intel Xeon).", "r²SCAN optical spectrum in VASP, 4 runs (97 to 103 atoms): 998 to 1,729 s each on 16 vCPUs (AMD EPYC, Intel Xeon)."]}